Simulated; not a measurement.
{"formula": "KIO3", "space_group": "R3c", "property": "refractive index and optical absorption", "method": {"name": "r²SCAN by independent particles, moved to HSE06's gap, without excitons, local fields, phonons or spin–orbit coupling", "program": "dft", "known_error": "In our tests on 54 crystals with direct gaps over 1.2 eV, it missed the refractive index measured below the gap by 3% on average, while Abbe numbers were about a quarter too high, and absorption near the edge was often only half the measured."}, "notes": ["Local fields, which are strong in a molecule or a molecular ion, would lower the index most along its bonds, and can halve the birefringence. If p, d or f levels of I form a band edge, spin–orbit coupling mixes them, which can shrink the spread between polarisations.", "The remaining notes are on the crystal's structure and ground state.", "The gap in r²SCAN is typically 20 to 30% too narrow, by our tests.", "With spin–orbit coupling a gap in r²SCAN is usually too narrow, so it needn't be nearer the real one than the gap without."], "caution": "Some of these results are doubtful; see the notes after them.", "values": {"refractive_index_at_long_wavelengths": 1.87, "electronic_permittivity": 3.48, "refractive_index_at_589_nm": 1.92, "refractive_index_at_589_nm_by_polarisation": {"across c": 1.99, "along c": 1.77}, "birefringence_at_long_wavelengths": 0.189, "birefringence_at_589_nm": 0.214, "abbe_number": 23, "onset_of_direct_absorption_at_1_per_μm_eV": 4.09, "onset_above_band_gap_eV": 0.0, "onset_of_direct_absorption_at_10_per_μm_eV": 4.51, "direct_absorption_at_589_nm_per_μm": 0, "efficiency_of_an_ideal_solar_cell_0.5_μm_thick_by_direct_absorption_percent": 0.0}, "measured": ["Measured on KIO3 (monoclinic): refractive index 1.828 (single crystal, at 589 nm, middle principal value).", "Measured on KIO3 (P1): refractive index 1.8329 (single crystal, at 589.3 nm, middle principal value).", "Measured on KIO3 (P1): refractive index 1.8343 (at 589 nm, greatest principal value).", "Measured on KIO3 (triclinic, P1): refractive index 1.7 (single crystal, at 500 nm, least principal value).", "Measured on KIO3 (monoclinic): refractive index 1.7 (single crystal, at 589 nm, least principal value).", "Measured on KIO3 (triclinic, P1): refractive index 1.8343 (single crystal, at 589 nm, greatest principal value, 298 K).", "Measured on KIO3 (triclinic, P1): refractive index 1.832 (single crystal, at 500 nm, greatest principal value)."], "structure": {"cell": {"a": 6.295, "c": 15.536}, "sites": [["K", "6a", 0, 0, 0], ["I", "6a", 0, 0, 0.2496], ["O", "18b", 0.047, 0.4632, 0.4711]], "relaxed_in": "r²SCAN", "starting_structure": "a calculated one from the Materials Project"}, "ground_state": {"method": "r²SCAN", "program": "dft", "energy_above_hull_meV_per_atom": 0, "magnetic_order": "none"}, "notes_on_the_results": {"notes": ["Every transition is moved up by 0.76 eV, which makes the least direct gap 4.08 eV, as in HSE06. That is also its band gap.", "The transition across r²SCAN's least direct gap, at Γ, is allowed: its Kane energy 2|p|²/m is 4.47 eV, as a mean over polarisations (6.7 across c and 0.00 along c). That is summed over the 2 transitions within about 0.03 eV of the lowest.", "Some polarisation reaches 1 per μm at 4.08 eV, and at 4.46 eV all of them do, a spread of 0.38 eV. By axis, it is first reached at 4.08 eV across c and 4.46 eV along c.", "Up to 11 eV, the mean ε₂, smoothed, has peaks of 3.4 at 5.8 eV, 3.3 at 7.0 eV and 3.4 at 9.0 eV.", "Spin–orbit coupling, which is left out, narrows the least direct gap by 0.23 eV, and may move the onsets by as much.", "The onsets share the error of HSE06's gap. In our tests on crystals other than halides to which it gave 4 to 6 eV, HSE06 missed 14 measured band gaps by 0.4 eV on average, nearly always too narrow, and 28 edges of absorption by as much, either way."]}, "run_times": {"this_property": ["HSE06 single point with band energies (10 atoms, 3×3×3 k-mesh, bands at 1 k-point): 11 s on 16 vCPUs (AMD EPYC).", "r²SCAN single point with independent-particle optics, 2 runs (10 atoms, 98 k-points): 6 s (1 k-point for the optics, 18 empty bands) and 72 s (36 empty bands) on 4 vCPUs (AMD EPYC).", "Together these used 8.1 vCPU-minutes."]}}